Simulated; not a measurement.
{"formula": "La6FeGa2", "space_group": "P-62m", "property": "orbital make-up of the electronic states", "method": {"name": "r²SCAN, with Löwdin's projections of the states", "program": "our DFT code", "known_error": "In our tests on 61 crystals, our DFT code and VASP agreed within 0.05 eV on a centre and 1 point on a share nine times in ten, but another choice of orbitals often changes a share by 10 to 60% of itself, and typically moves a centre by 0.1 eV, or by 0.3 for an early metal's d and 0.7 for a metal's p."}, "notes": ["Our DFT code projects the states on free atoms' orbitals, made orthogonal by Löwdin's method, and our own script averages over energy, so counts and shares are approximate.", "A shell's centre is the mean energy of the middle 80% of its filled states, over all its element's atoms, and its marks are the means around their 10% and 90% points. Its count includes its share of the bonds, so a formally empty shell has one too.", "Energies are from the Fermi level, and states are counted down to −12 eV, or −17 for La 5d, Ga 4s and Ga 4p. A shell may have gaps between its marks, so its centre is a mean and needn't be a level. Weight in a distant band can pull a mark far out, and the centre too.", "Densities of states are of both spins, and are converged to about 5%, except beside narrow peaks and in dips. Those at the Fermi level are averaged over about 0.1 eV, so beside a steep edge they take in its tail.", "The rest of the states lies in shells that aren't named, such as most elements' outer s, or in no orbital, as between the atoms. Most metals' empty p shells aren't projected on, so their neighbours' counts and shares take in part of that weight.", "The d shell of La is wide enough to take in part of the neighbours' states, so its weight in the filled states and at the Fermi level can be too high.", "The f shell of La is empty in the free atom, so its count is mixed in from other states, and its weight in the filled states and at the Fermi level depends much on the projection.", "The remaining notes are on the crystal's structure and ground state.", "r²SCAN puts the magnetic metals Cr, Fe and Co too low in energy beside many of their compounds, so one that has been made can seem unstable, most of all where that element is among its competing phases.", "r²SCAN can give a metal moments that are too large, or that the real one lacks, and can choose the wrong order."], "caution": "The crystal's structure or ground state is in some doubt; see the notes after the results.", "values": {"filled_shells": {"La 5d": {"electrons_per_atom": 2.3, "centre_eV": -1.23, "lower_mark_eV": -3.9, "upper_mark_eV": -0.3}, "La 4f": {"electrons_per_atom": 0.1, "centre_eV": -0.79, "lower_mark_eV": -2.7, "upper_mark_eV": -0.2}, "Fe 3d": {"electrons_per_atom": 6.6, "centre_eV": -2.46, "lower_mark_eV": -3.2, "upper_mark_eV": -0.6}, "Ga 4s": {"electrons_per_atom": 1.2, "centre_eV": -5.62, "lower_mark_eV": -6.0, "upper_mark_eV": -5.0}, "Ga 4p": {"electrons_per_atom": 2.2, "centre_eV": -1.04, "lower_mark_eV": -2.0, "upper_mark_eV": -0.3}}, "states_at_the_fermi_level_per_eV_per_atom": 0.68, "mean_states_per_eV_per_atom_in_ranges_from_the_fermi_level": {"−1.5 to 0 eV": 1.21, "−0.3 to 0 eV": 0.81, "0 to 0.3 eV": 0.77, "0 to 1.5 eV": 1.2}, "shares_at_the_fermi_level_percent": {"La 5d": 61, "Ga 4p": 14, "Fe 3d": 8, "La 4f": 8, "the rest": 9}, "states_at_the_fermi_level_per_eV_per_atom_of_its_element": {"La 5d": 0.63, "La 4f": 0.079, "Fe 3d": 0.49, "Ga 4s": 0.011, "Ga 4p": 0.42}}, "structure": {"cell": {"a": 8.126, "c": 4.64}, "sites": [["La", "3f", 0.42, 0, 0], ["La", "3g", 0.7625, 0, 0.5], ["Fe", "1a", 0, 0, 0], ["Ga", "2d", "1/3", "2/3", 0.5]], "relaxed_in": "r²SCAN", "starting_structure": "a calculated one from the Alexandria database"}, "ground_state": {"method": "r²SCAN", "program": "our DFT code", "energy_above_hull_meV_per_atom": 56, "magnetic_order": "antiferromagnetic"}, "notes_on_the_results": {"notes": ["Within 1.5 eV of the Fermi level the density of states, per eV and atom and averaged over about 0.1 eV, is highest (1.59) at −0.80 eV. It stays above half of that from −1.28 to −0.18 eV. Within 1.5 eV of the Fermi level it is lowest (0.61) at −1.35 eV.", "The remaining notes are on the crystal's structure and ground state.", "The crystal's relaxation moved far from the starting structure.", "A non-collinear magnetic order, of which none was calculated, is likely to be lower.", "In its magnetic order, a distortion shifts atoms by up to 0.02 Å, which is averaged out in the structure that is given."]}, "run_times": {"this_property": ["Our DFT code, r²SCAN single point with density of states (18 atoms, 5×5×5 k-mesh, 10×10×10 k-mesh for the density of states, spin-polarised): 5.8 min on 16 vCPUs (AMD EPYC)."]}}